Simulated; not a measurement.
{"formula": "BiCuW2O8", "space_group": "P-1", "property": "point defect", "of": {"defect": "Mn on Cu's site"}, "method": {"name": "r²SCAN supercell at one k-point, searched from several starting structures in PBEsol, corrected for its size, and set against HSE06's band edges", "program": "VASP 6.6.1, with our DFT code for the band edges and the permittivity, and pydefect 0.10.1 for the correction", "known_error": "Twenty-nine levels of Ti to Cu, nearly all in tetrahedral semiconductors, were 0.2 eV from measured ones on average, but both in gaps of over 3.5 eV were 0.8 too high; formation energies were 0.5 eV off for Schottky and Frenkel pairs, nearly all in halides, and a like calculation of neutral oxygen vacancies was 0.8 eV off."}, "notes": ["Charges from +4 to 0 were calculated, in a supercell of 60 atoms whose images lie 9.5 Å apart. There, at one mean-value k-point, away from Γ, VASP relaxed 29 defect structures with PBEsol, and then, with r²SCAN, the best at each charge that the defect held. A relaxation stops, often at its first step in the second functional, once it is predicted to gain under 4 meV more in the first or 8 meV in the second, and that gain is counted. One that runs out of steps may have up to 50 meV left. The size correction (after Kumagai and Oba) uses a static permittivity of 20 to 78 by axis.", "The band edges are HSE06's, by our DFT code, 2.3 eV apart. Aligned by the mean electrostatic potential, HSE06's valence-band top lies 0.72 eV below r²SCAN's, and its conduction-band bottom 0.33 eV above r²SCAN's, whose gap is 1.29 eV with the supercell's settings. These values leave out spin–orbit coupling, which narrows the ground state's gap by 0.41 eV. Unless it is said below, a deep level stays put while those edges move, so its depth changes by that edge's shift.", "Only the nearest neighbours are listed, so longer bonds may be left out.", "The remaining notes are on the crystal's structure and ground state.", "A measured crystal that otherwise matches it is reported with a distortion to a lower symmetry, which the calculated one lacks.", "r²SCAN binds monovalent Cu in oxides too weakly against divalent Cu and the metal, by about 0.1 eV for each Cu atom in our test against measurement. So it makes Cu₂O unstable against CuO and Cu, though the real one is stable.", "r²SCAN puts Cu's and Ag's filled d levels too high, so such a compound's gap is typically 0.8 to 1.5 eV too narrow, and can close.", "With spin–orbit coupling a gap in r²SCAN is usually too narrow, so it needn't be nearer the real one than the gap without."], "caution": "Some of these results are doubtful; see the notes after them.", "structure": {"cell": {"a": 5.01, "b": 6.052, "c": 6.161, "alpha": 109.45, "beta": 92.08, "gamma": 112.49}, "sites": [["Bi", "1a", 0, 0, 0], ["Cu", "1f", 0.5, 0, 0.5], ["W", "2i", 0.2443, 0.4767, 0.6667], ["O", "2i", 0.003, 0.254, 0.7759], ["O", "2i", 0.032, 0.6899, 0.6623], ["O", "2i", 0.4608, 0.2968, 0.5227], ["O", "2i", 0.4965, 0.7255, 0.9244]], "relaxed_in": "r²SCAN", "starting_structure": "a measured one from the Crystallography Open Database"}, "values": {"stable_charges": null, "transition_levels": null, "formation_energy_with_fermi_level_at_valence_band_top_eV": null, "formation_energy_with_fermi_level_in_mid_gap_eV": null}, "ground_state": {"method": "r²SCAN", "program": "our DFT code", "energy_above_hull_meV_per_atom": 28, "magnetic_order": "none"}, "notes_on_the_results": {"notes": ["The defect's levels aren't settled, since at a charge of +4 the whole cell rearranged. Started from the same rearrangement, the perfect supercell gains nothing that matters in PBEsol, so the rearrangement is the defect's own, and reaches too far for this cell.", "The study goes on without counting those runs of the defect, so none of the numbers below is settled. That leaves no calculated state at a charge of +4, though one there may be stable. It may lie far lower, so any formation energy below may be far too high, and any charge beyond those that were calculated is a guess. As the Fermi level rises through the gap, the defect's charge goes from +1 to 0. (+1/0) lies 1.80 eV above the valence-band top and 0.55 eV below the conduction-band bottom.", "At a charge of +1, with five unpaired electrons and 94% of the atoms' spin on one Mn, it has 6 O at 2.03 to 2.40 Å, where Cu had 2 O at 1.84 Å, and lies 1.2 Å off the site. At a charge of 0, with four unpaired electrons and 80% of the atoms' spin on one Mn, it has 4 O at 2.03 to 2.17 Å, where Cu had 2 O at 1.84 Å, and lies 1.1 Å off the site.", "Formation energy, not settled: 0.91 eV with the Fermi level in mid-gap (−0.26 eV at the valence-band top and 1.53 eV at the conduction-band bottom), under the conditions of growth that favour the defect most, with chemical potentials, counted from the elements at 0 K, of −3.12 eV for Mn and 0.00 eV for Cu, in equilibrium with solid CuO from the Materials Project and solid Cu₃MnO₄ from our own calculations. Where the energy is below zero, the defect would form until it had moved the Fermi level. These energies put the crystal 28 meV per atom above its competing phases of other formulas, which is within the functional's error, so it is taken as level with them, which narrows the chemical potentials' range or fixes them.", "At a charge of 0 the defect can capture a hole from the valence-band top, which frees 1.80 eV. Its luminescence isn't settled, since its levels aren't, so these numbers are only for information. The atoms then move, by 4.7 amu^½ Å in mass-weighted distance, and give 0.67 eV to phonons, so the emission peaks at 1.13 eV. Of that relaxation, 0.22 eV is the correction for the cell's size, mostly for the ions' polarisation beyond it. The motion and its forces are only those within the cell. By the forces that set off that motion, the phonons' mean energy is 67 meV, and so the Huang–Rhys factor is 9.9. That makes the band 0.50 eV wide at half its height in the cold, and 0.54 eV at 300 K. The two states' parabolas cross 0.48 eV up, which is the classical barrier to capture without light. Any error in HSE06's gap passes into these energies.", "At a charge of +4 at least one starting structure didn't settle, or rearranged the whole cell, and is left out. Where Mn has a partly filled d or f shell, its levels are less sure, since r²SCAN misplaces such a shell. No run was made at a negative charge, since the search stops where PBEsol shows no level of the defect's own for more electrons, so such a state isn't ruled out.", "The remaining notes are on the crystal's structure and ground state.", "The crystal's relaxation began in space group P1 with 12 atoms in the primitive cell, and ended within 0.03 Å of the higher symmetry of space group P-1."]}, "run_times": {"this_property": ["Our DFT code, r²SCAN single point (12 atoms, 64 k-points): 11 s on 4 vCPUs (AMD EPYC).", "Our DFT code, r²SCAN single point (12 atoms, 240 k-points): 10 s on 16 vCPUs (AMD EPYC).", "Our DFT code, HSE06 single point with band energies (12 atoms, 120 k-points, bands at 5 k-points): 4.8 min on 16 vCPUs (AMD EPYC).", "Our DFT code, r²SCAN single point with band energies (12 atoms, 120 k-points, bands at 4 k-points): 25 s on 4 vCPUs (AMD EPYC).", "Our DFT code, r²SCAN DFPT Γ-point phonons, permittivity and Born charges with their ground state (12 atoms, 150 k-points, further k-points of its own for the field's response): 81 s on 16 vCPUs (AMD EPYC).", "pydefect, finite-size charge corrections, 26 runs: 1 to 3 s each on 4 vCPUs, summing to 63 s.", "Its runs, timed or not, include those on the perfect crystal, and any on an element, but not those behind its hull of competing phases."]}}